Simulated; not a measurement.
{"material": "amorphous SiO₂/largely crystalline HfO₂ with an oxide layer of 75% Y and 25% Nb", "family": "dipole layers between amorphous silica and largely crystalline hafnia", "design": {"dopant": "Nb", "codopant": "Y", "share": 75}, "added_cations_1e14_per_cm2": {"Nb": 1.81, "Y": 5.44}, "method": "Learned potentials made this structure. NEP89 quenched the two films, and PET-MAD relaxed them, and then, with every mass set to 25 u, melted the middle of the stack at 5000 K, held it at 3200 K for 4.5 ps, cooled it to 1400 K in 9 ps and then to 100 K, and relaxed it. r²SCAN at 500 eV (PAW, Γ point, dipole correction) then relaxed it for up to 12 steps, towards 0.12 eV/Å. Atoms tagged 0 stayed where the potentials put them, and those tagged 2 moved as one body. The undoped stacks' and crystalline oxides' values were calculated beforehand in the DFT code, with the same PAW files. A threshold shift is the vacuum step of a blank, which is the same stack with a layer of HfO₂, less this stack's.", "check_against_measurements": "This method missed its check: for six elements, differences between mean shifts were 0.32 V off, where 0.25 was allowed and predicting no change gives 0.44. That supports a large change's direction, and not its size. The other quantities are unchecked. No measured shift was compared for Nb. Measured with Y alone, in other stacks: −0.14 V for 0.1 nm of its oxide, and −0.22 V for 0.7 nm (Zheng et al., IEEE Transactions on Electron Devices, 2022).", "limits": "There is no silicon channel, gate metal or fixed charge, and the layer was put at the interface by hand. The potentials have no explicit long-range electrostatics. PET-MAD's energies favour large dipoles more than r²SCAN's do, so it probably exaggerates differences between layers. The slab's free faces can set its gap. The melt's height is fixed by an assumed volume for each oxide, which the added thickness mostly repeats.", "note": "This is one small glass. Its step scatters from glass to glass by 0.6 to 1.2 V, depending on the layer, so only the mean of many is a prediction. A state's shares are as the DFT code divides it among the atoms, and another division would give other shares.", "zero_of_the_shifts": "The blank only adds HfO₂ to HfO₂, which should shift nothing, yet its vacuum step lies 0.26 ± 0.05 V from that of the stack with no layer, for an unknown cause. So the zero of these shifts is unsure by about that much, and those from the blank were mostly more negative than the measured ones.", "threshold_shift_of_all_cells_V": {"mean": -0.374, "standard_error": 0.071, "cells": 128, "mean_from_the_stack_with_no_layer": -0.109}, "r2SCAN": {"vacuum_step_hafnia_less_silica_eV": -1.05, "slab_gap_eV": 2.964, "highest_filled_state_shares": {"Si": 0.01, "O": 0.94, "Hf": 0.04, "Y": 0.01, "Nb": 0.0}, "lowest_empty_state_shares": {"Si": 0.01, "O": 0.29, "Hf": 0.01, "Y": 0.01, "Nb": 0.69}, "threshold_shift_V": -0.323, "largest_force_left_eV_per_angstrom": 0.119, "dopants": {"Nb": {"effective_coordination_number": 4.67, "oxygen_bond_angstrom": 1.933, "share_of_its_oxygens_on_Si": 0.44, "share_of_its_oxygens_on_Hf": 0.44}, "Y": {"effective_coordination_number": 5.4, "oxygen_bond_angstrom": 2.266, "share_of_its_oxygens_on_Si": 0.54, "share_of_its_oxygens_on_Hf": 0.61}}, "Si_O_Si_bridges": 41, "oxygens_on_one_Si": 14, "O_O_bonds": 0}, "structure_from_the_learned_potentials": {"cell_angstrom": [10.5, 10.5, 29.0], "elements": "Si Si Si O Si O Si O O O O Si Si Si Si O O Si O Si Si O O Si O Si O O Si O O Si O Si O Si Si O Si Si Si O O O O O O O O Si O O O O Si O O O O O O O O O O O O O O O O O O Hf Hf O O O O O O O O O Hf O O O O O O O O Hf O O O Hf O Hf O O Hf O Hf Hf Hf O O O Hf O O Hf Hf O O Hf O O Hf Hf O O O Hf Hf O O Hf Hf O Hf O O O O Hf Hf O O Hf O O O Y Y Nb O O O Y Y O Y O O O O O Y O O O Nb O", "tags": "1011110001110111010111011010011010000100011100000101010010010000010101112111121121112221222121112212112211222222221122221121211112112121121212211111111111111111111111", "positions_angstrom": [[2.799, 6.334, 11.3], [4.583, 10.281, 6.026], [5.681, 7.574, 11.201], [0.717, 0.635, 10.899], [9.848, 10.342, 10.634], [7.313, 3.658, 9.962], [7.96, 3.932, 8.412], [3.571, 0.845, 5.268], [2.392, 4.998, 7.53], [2.498, 2.594, 11.118], [5.886, 6.974, 9.673], [10.229, 6.354, 11.893], [2.43, 1.911, 5.785], [2.256, 0.993, 11.048], [5.863, 2.774, 10.127], [3.067, 0.547, 9.728], [4.439, 0.126, 7.629], [3.529, 3.49, 11.988], [9.932, 1.533, 7.284], [7.926, 7.432, 13.476], [8.09, 9.42, 15.728], [4.114, 7.212, 11.81], [4.771, 2.489, 8.807], [5.178, 1.053, 15.42], [4.952, 3.626, 11.234], [3.667, 1.329, 8.431], [3.041, 6.309, 9.703], [2.744, 3.464, 5.357], [8.448, 7.494, 6.583], [8.915, 10.122, 11.885], [5.891, 2.521, 15.15], [3.612, 7.319, 6.313], [2.874, 4.954, 12.091], [7.721, 10.218, 5.844], [0.664, 5.128, 5.664], [2.115, 6.365, 8.362], [6.062, 6.389, 8.052], [7.873, 8.981, 14.077], [2.249, 4.91, 5.905], [8.604, 1.15, 8.138], [9.87, 1.815, 5.681], [9.206, 3.916, 17.456], [10.325, 8.932, 9.939], [9.337, 6.579, 10.538], [9.361, 3.34, 5.343], [0.924, 1.578, 5.216], [7.606, 2.42, 7.953], [9.434, 7.773, 7.861], [8.337, 8.736, 5.542], [10.006, 7.485, 9.325], [4.711, 6.505, 7.191], [6.245, 1.408, 10.844], [7.852, 10.403, 7.457], [9.55, 7.409, 12.974], [9.651, 4.77, 6.087], [9.295, 4.494, 7.659], [0.664, 6.442, 8.958], [6.132, 10.405, 5.499], [3.072, 6.178, 5.257], [10.145, 4.93, 12.663], [4.128, 8.732, 5.727], [7.008, 7.414, 7.277], [8.808, 6.131, 5.752], [6.715, 4.896, 8.041], [2.352, 7.602, 7.323], [2.725, 0.373, 12.499], [8.712, 0.802, 5.101], [1.28, 6.869, 11.653], [2.51, 1.845, 7.412], [9.014, 0.794, 9.618], [5.563, 9.138, 11.616], [3.437, 2.916, 13.527], [8.612, 1.646, 23.826], [3.391, 6.862, 19.7], [7.478, 0.798, 20.209], [3.948, 9.028, 15.746], [8.203, 0.544, 15.774], [8.582, 3.397, 21.871], [4.9, 5.839, 15.556], [2.403, 7.531, 14.257], [0.927, 8.632, 23.899], [7.052, 7.068, 18.563], [4.397, 8.704, 20.244], [1.832, 8.282, 19.61], [4.736, 5.134, 22.355], [8.615, 8.639, 23.835], [8.579, 10.386, 21.879], [4.227, 7.229, 17.918], [5.856, 3.388, 22.059], [3.366, 1.639, 23.837], [8.585, 6.896, 21.87], [5.614, 1.758, 20.27], [0.612, 6.891, 22.07], [2.556, 3.48, 19.774], [2.323, 1.58, 20.166], [9.887, 5.144, 20.284], [3.367, 8.63, 23.826], [7.326, 6.888, 23.452], [0.768, 3.362, 18.793], [9.992, 5.143, 22.357], [1.598, 8.156, 16.774], [1.237, 3.008, 15.445], [7.32, 3.392, 23.452], [3.333, 6.868, 21.877], [8.543, 6.631, 19.733], [2.699, 10.185, 19.837], [9.992, 8.638, 22.368], [3.326, 10.391, 21.881], [3.327, 3.379, 21.872], [3.365, 5.126, 23.832], [9.992, 1.64, 22.364], [0.925, 1.64, 23.894], [0.922, 5.14, 23.889], [7.323, 10.39, 23.46], [7.498, 2.329, 16.52], [7.468, 4.672, 19.724], [0.604, 3.39, 22.073], [2.077, 10.386, 23.469], [6.176, 8.636, 23.883], [0.605, 10.387, 22.086], [9.195, 3.414, 19.432], [3.364, 7.004, 16.048], [6.171, 5.139, 23.881], [0.055, 5.441, 15.424], [8.612, 5.147, 23.822], [0.621, 4.992, 17.573], [5.835, 3.594, 19.264], [3.914, 3.271, 18.347], [9.433, 1.586, 20.284], [2.075, 6.882, 23.462], [0.189, 8.587, 18.379], [9.641, 8.404, 20.084], [4.735, 1.64, 22.361], [6.874, 8.565, 16.36], [6.173, 1.645, 23.884], [0.47, 2.346, 13.208], [7.344, 9.82, 19.137], [4.743, 8.634, 22.359], [2.494, 10.13, 16.655], [5.851, 10.389, 22.075], [7.543, 2.208, 18.63], [2.076, 3.386, 23.46], [5.858, 6.884, 22.061], [4.53, 5.046, 20.21], [3.55, 1.38, 15.717], [5.646, 9.111, 18.093], [0.324, 7.625, 14.972], [1.919, 1.744, 14.167], [9.996, 6.628, 18.09], [1.154, 10.363, 18.21], [9.518, 8.835, 16.326], [6.923, 0.176, 12.387], [6.85, 6.189, 16.569], [7.894, 6.409, 14.684], [3.789, 9.131, 13.408], [6.891, 7.094, 12.245], [1.482, 0.047, 14.888], [8.683, 3.211, 14.916], [6.214, 4.01, 17.253], [5.904, 0.748, 16.834], [4.163, 3.809, 16.185], [2.009, 5.495, 19.186], [5.345, 0.147, 14.079], [3.76, 10.348, 18.206], [10.239, 3.89, 14.341], [2.416, 5.271, 16.554]]}, "structure_after_r2SCAN": {"cell_angstrom": [10.5, 10.5, 29.0], "elements": "Si Si Si O Si O Si O O O O Si Si Si Si O O Si O Si Si O O Si O Si O O Si O O Si O Si O Si Si O Si Si Si O O O O O O O O Si O O O O Si O O O O O O O O O O O O O O O O O O Hf Hf O O O O O O O O O Hf O O O O O O O O Hf O O O Hf O Hf O O Hf O Hf Hf Hf O O O Hf O O Hf Hf O O Hf O O Hf Hf O O O Hf Hf O O Hf Hf O Hf O O O O Hf Hf O O Hf O O O Y Y Nb O O O Y Y O Y O O O O O Y O O O Nb O", "tags": "1011110001110111010111011010011010000100011100000101010010010000010101112111121121112221222121112212112211222222221122221121211112112121121212211111111111111111111111", "positions_angstrom": [[2.771, 6.352, 11.278], [4.583, 10.281, 6.026], [5.675, 7.547, 11.121], [0.723, 0.767, 10.688], [9.9, 10.368, 10.599], [7.335, 3.66, 9.96], [7.96, 3.932, 8.412], [3.571, 0.845, 5.268], [2.392, 4.998, 7.53], [2.558, 2.647, 11.03], [5.862, 6.955, 9.615], [10.169, 6.251, 11.71], [2.43, 1.911, 5.785], [2.253, 1.062, 10.965], [5.873, 2.781, 10.122], [3.104, 0.522, 9.716], [4.439, 0.126, 7.629], [3.552, 3.526, 11.956], [9.932, 1.533, 7.284], [7.879, 7.275, 13.329], [8.075, 9.325, 15.475], [4.096, 7.259, 11.719], [4.771, 2.489, 8.807], [5.188, 0.959, 15.191], [4.985, 3.658, 11.226], [3.667, 1.329, 8.431], [3.043, 6.308, 9.687], [2.744, 3.464, 5.357], [8.448, 7.494, 6.583], [9.085, 10.163, 11.929], [5.89, 2.405, 14.841], [3.612, 7.319, 6.313], [2.896, 4.988, 12.079], [7.721, 10.218, 5.844], [0.664, 5.128, 5.664], [2.115, 6.365, 8.362], [6.062, 6.389, 8.052], [7.841, 8.839, 13.851], [2.249, 4.91, 5.905], [8.604, 1.15, 8.138], [9.87, 1.815, 5.681], [9.184, 3.692, 17.027], [10.371, 8.94, 9.931], [9.257, 6.566, 10.394], [9.361, 3.34, 5.343], [0.924, 1.578, 5.216], [7.606, 2.42, 7.953], [9.434, 7.773, 7.861], [8.337, 8.736, 5.542], [10.027, 7.508, 9.296], [4.711, 6.505, 7.191], [6.251, 1.412, 10.827], [7.852, 10.403, 7.457], [9.485, 7.26, 12.81], [9.651, 4.77, 6.087], [9.295, 4.494, 7.659], [0.661, 6.439, 8.935], [6.132, 10.405, 5.499], [3.072, 6.178, 5.257], [10.082, 4.779, 12.337], [4.128, 8.732, 5.727], [7.008, 7.414, 7.277], [8.808, 6.131, 5.752], [6.715, 4.896, 8.041], [2.352, 7.602, 7.323], [2.676, 0.41, 12.407], [8.712, 0.802, 5.101], [1.212, 6.815, 11.552], [2.51, 1.845, 7.412], [8.94, 0.743, 9.624], [5.663, 9.111, 11.503], [3.408, 2.937, 13.482], [8.608, 1.479, 23.44], [3.388, 6.706, 19.321], [7.495, 0.657, 19.846], [3.958, 8.929, 15.467], [8.168, 0.447, 15.432], [8.577, 3.23, 21.485], [4.897, 5.748, 15.172], [2.413, 7.516, 13.936], [0.923, 8.465, 23.513], [7.02, 7.006, 18.322], [4.398, 8.539, 19.873], [1.829, 8.101, 19.247], [4.732, 4.967, 21.97], [8.611, 8.472, 23.449], [8.575, 10.218, 21.493], [4.272, 7.068, 17.55], [5.852, 3.221, 21.673], [3.362, 1.472, 23.452], [8.58, 6.729, 21.484], [5.603, 1.587, 19.891], [0.607, 6.724, 21.684], [2.551, 3.32, 19.381], [2.307, 1.435, 19.789], [9.905, 4.964, 19.904], [3.363, 8.462, 23.44], [7.321, 6.72, 23.066], [0.772, 3.212, 18.378], [9.988, 4.976, 21.971], [1.608, 8.019, 16.464], [1.108, 2.942, 15.279], [7.316, 3.225, 23.066], [3.328, 6.701, 21.492], [8.546, 6.461, 19.38], [2.652, 10.023, 19.502], [9.988, 8.47, 21.982], [3.322, 10.224, 21.495], [3.323, 3.212, 21.486], [3.361, 4.958, 23.446], [9.988, 1.473, 21.978], [0.921, 1.473, 23.508], [0.918, 4.973, 23.504], [7.319, 10.222, 23.074], [7.532, 2.28, 16.198], [7.481, 4.539, 19.31], [0.6, 3.223, 21.687], [2.072, 10.219, 23.083], [6.172, 8.468, 23.497], [0.601, 10.22, 21.7], [9.219, 3.248, 19.039], [3.372, 6.894, 15.692], [6.167, 4.972, 23.495], [0.044, 5.39, 15.053], [8.608, 4.98, 23.436], [0.64, 4.841, 17.158], [5.827, 3.429, 18.899], [3.912, 3.13, 17.965], [9.452, 1.433, 19.901], [2.071, 6.715, 23.076], [0.158, 8.426, 18.038], [9.647, 8.246, 19.743], [4.731, 1.472, 21.975], [6.865, 8.468, 16.102], [6.169, 1.478, 23.499], [0.51, 2.318, 12.962], [7.428, 9.732, 18.714], [4.739, 8.466, 21.973], [2.484, 9.992, 16.374], [5.847, 10.222, 21.689], [7.54, 2.101, 18.302], [2.072, 3.219, 23.074], [5.853, 6.717, 21.675], [4.525, 4.889, 19.828], [3.536, 1.226, 15.436], [5.635, 9.01, 17.814], [0.355, 7.612, 14.65], [1.855, 1.677, 14.051], [9.971, 6.461, 17.716], [1.13, 10.202, 17.912], [9.513, 8.754, 16.057], [7.033, 0.171, 12.313], [6.753, 6.106, 16.349], [7.86, 6.249, 14.522], [3.837, 9.135, 13.173], [6.828, 6.942, 12.129], [1.359, -0.018, 14.705], [8.602, 3.096, 14.5], [6.208, 3.91, 16.908], [5.901, 0.684, 16.602], [4.184, 3.724, 15.786], [2.013, 5.349, 18.752], [5.391, 0.038, 13.876], [3.74, 10.213, 17.905], [10.179, 3.805, 14.045], [2.421, 5.163, 16.149]]}, "run_times": ["melt and quench of 2 cells with the learned potential PET-MAD, 64 runs (166 atoms): 2,129 to 5,341 s each on 4 vCPUs (AMD EPYC, Intel Xeon).", "r²SCAN relaxation, 128 runs (166 atoms): 112 to 781 s each on 16 vCPUs (AMD EPYC, Intel Xeon).", "HSE06 single point, 4 runs (166 atoms): 390 to 720 s each on 16 vCPUs (AMD EPYC, Intel Xeon)."]}